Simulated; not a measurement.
{"formula": "Rb3Pr2PmO6", "space_group": "C2/m", "property": "electric field gradients and quadrupole couplings", "method": {"name": "r²SCAN", "program": "our DFT code", "known_error": "In our tests on 74 crystals, 83 quadrupole couplings of various elements lay typically 10% from the measured ones, and within 25% four times in five, though small ones can be far off."}, "notes": ["The gradients are for atoms at rest. Vzz is the tensor's principal value of largest size. A coupling is the size of eQVzz/h, for the isotope's tabulated quadrupole moment Q (Stone, IAEA, INDC(NDS)-0833, 2021). A site's number counts its element's sites in the structure's order.", "Any hyperfine field from the 4f moments of Pr and Pm is left out.", "The remaining notes are on the crystal's structure and ground state.", "Pr and Pm are calculated as trivalent, with their 4f electrons held in the core, so those moments and levels are left out. Their PAW files are pslibrary's, regenerated with an added f projector that was set by agreement with VASP.", "Pr's filled 4f level can really lie above the anions' bands, and narrow the gap greatly.", "The gap in r²SCAN is usually too narrow, unless a real 4f level lies inside it."], "structure": {"cell": {"a": 6.341, "b": 10.982, "c": 6.896, "beta": 107.84}, "sites": [["Rb", "2a", 0, 0, 0], ["Rb", "4g", 0, 0.334, 0], ["Pr", "4h", 0, 0.1667, 0.5], ["Pm", "2d", 0, 0.5, 0.5], ["O", "4i", 0.2324, 0, 0.683], ["O", "8j", 0.2253, 0.3357, 0.683]], "relaxed_in": "r²SCAN", "starting_structure": "a calculated one from the Alexandria database"}, "values": {"sites": {"Rb1": {"Vzz_1e21_V_per_m2": -9.43, "asymmetry": 0.01, "Vzz_axis": "at 43° to its shortest bond (to O)", "isotope": "87Rb", "quadrupole_coupling_size_MHz": 30.4, "highest_NQR_line_MHz": 15.2}, "Rb2": {"Vzz_1e21_V_per_m2": -9.39, "asymmetry": 0.01, "Vzz_axis": "at 43° to its shortest bond (to O)", "isotope": "87Rb", "quadrupole_coupling_size_MHz": 30.3, "highest_NQR_line_MHz": 15.2}, "Pr": {"Vzz_1e21_V_per_m2": null}, "Pm": {"Vzz_1e21_V_per_m2": null}, "O1": {"Vzz_1e21_V_per_m2": 0.56, "asymmetry": 0.16, "isotope": "17O", "quadrupole_coupling_size_MHz": 0.348, "highest_NQR_line_MHz": 0.104}, "O2": {"Vzz_1e21_V_per_m2": 0.58, "asymmetry": 0.16, "isotope": "17O", "quadrupole_coupling_size_MHz": 0.358, "highest_NQR_line_MHz": 0.107}}}, "ground_state": {"method": "r²SCAN", "program": "our DFT code", "energy_above_hull_meV_per_atom": 1, "magnetic_order_without_4f_moments": "none"}, "notes_on_the_results": {"notes": ["In 10²¹ V/m², Vzz comes out as +16.8 (asymmetry 0.00) at Pr and +15.6 (asymmetry 0.00) at Pm. That isn't given as a value, since the 4f electrons are frozen as a round shell, which leaves out their own gradient."]}, "run_times": {"this_property": ["Our DFT code, r²SCAN single point with electric field gradients (12 atoms, 180 k-points): 29 s on 4 vCPUs (Intel Xeon)."]}}